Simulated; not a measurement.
{"formula": "NaBiMgS3", "space_group": "P2_1/m", "property": "spin–orbit splittings at the band edges", "method": {"name": "r²SCAN with spin–orbit coupling", "program": "dft", "known_error": "In our tests on 11 semiconductors with no atom heavier than tellurium, r²SCAN's split-off energies were typically 5% under the measured ones (in Carrier and Wei, arXiv:cond-mat/0403409), while its gaps are usually too narrow, and its spin splittings have had only one test against measurement (Sakano et al., arXiv:1205.3005)."}, "notes": ["The bands, and so the gap, were made self-consistent with spin–orbit coupling, with no atom moved.", "The crystal has an inversion, which with time reversal keeps every level twofold, so no band's spins are split.", "Coordinates of k are in the reciprocal axes of the conventional cell.", "The remaining notes are on the crystal's structure and ground state.", "Without spin–orbit coupling, the gap in r²SCAN of a compound of Pb, Bi or Po can be far wider than the real one, as it is in PbTe and Bi₂Te₃.", "With spin–orbit coupling a gap in r²SCAN is usually too narrow, so it needn't be nearer the real one than the gap without."], "values": {"r²SCAN_gap_without_the_coupling_eV": 2.1, "r²SCAN_gap_with_the_coupling_eV": 1.37, "valence_top_at": "near k = (0, 0.04, 0.5)", "conduction_bottom_at": "zone-boundary point k = (0, 0, 0.5)", "valence_spin_splitting_meV": 0, "valence_spin_splitting_coefficient_α_eV_Å": 0, "conduction_spin_splitting_meV": 0, "conduction_spin_splitting_coefficient_α_eV_Å": 0}, "structure": {"cell": {"a": 6.8, "b": 3.913, "c": 9.718, "beta": 90.59}, "sites": [["Na", "2e", 0.0831, 0.25, 0.181], ["Bi", "2e", 0.4075, 0.25, 0.8254], ["Mg", "2e", 0.7541, 0.25, 0.4962], ["S", "2e", 0.0929, 0.25, 0.6429], ["S", "2e", 0.4215, 0.25, 0.3528], ["S", "2e", 0.7474, 0.25, 0.0057]], "relaxed_in": "r²SCAN", "starting_structure": "a calculated one from the Alexandria database"}, "ground_state": {"method": "r²SCAN", "program": "dft", "energy_above_hull_meV_per_atom": 34, "magnetic_order": "none"}, "notes_on_the_results": {"notes": ["Without the coupling, neither edge is a threefold level that lies clear of the other bands, so no split-off energy is given."]}, "run_times": {"this_property": ["r²SCAN+SOC single point with band energies (12 atoms, 36 k-points, with a search for the band edges over many further k-points): 16 s on 16 vCPUs (Intel Xeon)."]}}